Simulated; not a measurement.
{"formula": "InNb2F11", "space_group": "Ibam", "property": "orbital make-up of the electronic states", "method": {"name": "r²SCAN, with Löwdin's projections of the states", "program": "our DFT code", "known_error": "In our tests on 61 crystals, our DFT code and VASP agreed within 0.05 eV on a centre and 1 point on a share nine times in ten, but another choice of orbitals often changes a share by 10 to 60% of itself, and typically moves a centre by 0.1 eV, or by 0.3 for an early metal's d and 0.7 for a metal's p."}, "notes": ["Our DFT code projects the states on free atoms' orbitals, made orthogonal by Löwdin's method, and our own script averages over energy, so counts and shares are approximate.", "A shell's centre is the mean energy of the middle 80% of its filled states, over all its element's atoms, and its marks are the means around their 10% and 90% points. Its count includes its share of the bonds, so a formally empty shell has one too.", "What a shell has below the lowest energy that is counted, as in the 2s bands of N, O and F, is left out, so its count can be short.", "Energies are from the valence-band top, and states are counted down to −12 eV, or −17 for In 5s. A shell may have gaps between its marks, so its centre is a mean and needn't be a level. Weight in a distant band can pull a mark far out, and the centre too.", "The shares of the highest filled and the lowest empty state are means over any states that are degenerate with them. Those within 0.3 eV can differ, since a flatter band nearby can outweigh that state.", "The rest of the states lies in shells that aren't named, such as most elements' outer s, or in no orbital, as between the atoms. Most metals' empty p shells aren't projected on, so their neighbours' counts and shares take in part of that weight.", "These states are calculated without spin–orbit coupling, which would split In 5p.", "The remaining notes are on the crystal's structure and ground state.", "The gap of a halide in r²SCAN is typically 25 to 35% too narrow, by our tests."], "values": {"filled_shells": {"In 5s": {"electrons_per_atom": 1.9, "centre_eV": -0.39, "lower_mark_eV": -4.3, "upper_mark_eV": -0.1}, "In 5p": {"electrons_per_atom": 0.3, "centre_eV": -5.23, "lower_mark_eV": -6.7, "upper_mark_eV": -3.9}, "Nb 4d": {"electrons_per_atom": 2.2, "centre_eV": -6.25, "lower_mark_eV": -7.3, "upper_mark_eV": -4.8}, "F 2p": {"electrons_per_atom": 5.5, "centre_eV": -4.56, "lower_mark_eV": -6.6, "upper_mark_eV": -3.2}}, "shares_within_0.3_eV_of_the_valence_band_top_percent": {"In 5s": 81, "F 2p": 10, "Nb 4d": 5, "the rest": 4}, "shares_within_0.3_eV_of_the_conduction_band_bottom_percent": {"Nb 4d": 71, "F 2p": 21, "In 5p": 1, "the rest": 6}, "shares_of_the_highest_filled_state_percent": {"In 5s": 80, "F 2p": 12, "Nb 4d": 4, "the rest": 3}, "shares_of_the_lowest_empty_state_percent": {"Nb 4d": 70, "F 2p": 19, "the rest": 11}}, "structure": {"cell": {"a": 7.96, "b": 10.23, "c": 12.446}, "sites": [["In", "4a", 0, 0, 0.25], ["Nb", "8j", 0.1107, 0.3153, 0], ["F", "4d", 0.5, 0, 0], ["F", "8j", 0.1316, 0.7094, 0], ["F", "16k", 0.1007, 0.1825, 0.1058], ["F", "16k", 0.2351, 0.4018, 0.1074]], "relaxed_in": "r²SCAN", "starting_structure": "a calculated one from the Alexandria database"}, "ground_state": {"method": "r²SCAN", "program": "our DFT code", "energy_above_hull_meV_per_atom": 40, "magnetic_order": "none"}, "run_times": {"this_property": ["Our DFT code, r²SCAN single point with density of states (28 atoms, 4×4×4 k-mesh, 9×9×9 k-mesh for the density of states): 55 s on 16 vCPUs (AMD EPYC)."]}}